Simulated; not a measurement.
{"formula": "ScHf5Fe4", "space_group": "P4/mmm", "property": "magnetocrystalline anisotropy and orbital moments", "method": {"name": "r²SCAN with spin–orbit coupling, in the projected form, by second variation, summed by tetrahedra", "program": "dft", "known_error": "On 20 ferromagnetic metals in our tests, given their measured structures and orders, it had the measured easy direction for 16 and the anisotropy constant within a factor of two for 10, but another order can reverse its sign. r²SCAN has no unique form for spins that can tilt. On 60 random magnets with small cells, in the DFT code but with smearing, older PAW data and coarser k-meshes, the spin–orbit part in its multicollinear form, which we trust less, differed from the projected form's by a median of 21%, and had the other sign for 6. In the projected form, second variation came within 10% of self-consistent runs for 56 of the 58 of those that had both."}, "notes": ["The anisotropy field is 2K/M, the magnetic hardness is √(K/μ₀M²), and the bound on the energy product is for a coercivity as large as that field.", "With so heavy an element, second variation can be a third off a self-consistent result.", "The anisotropy is for 0 K, and includes the dipolar energy. We haven't tested the orbital moments against measurements.", "An element's sites are numbered as they come in the structure.", "The remaining notes are on the crystal's structure and ground state.", "r²SCAN puts the magnetic metals Cr, Fe and Co too low in energy beside many of their compounds, so one that has been made can seem unstable, most of all where that element is among its competing phases.", "r²SCAN can give a metal moments that are too large, or that the real one lacks, and can choose the wrong order."], "caution": "The crystal's structure or ground state is in some doubt; see the notes after the results.", "values": {"anisotropy_constant_MJ_per_m3": 1.4, "anisotropy_energy_meV_per_magnetic_atom": 0.5, "easy_axis": "c", "direction_is_clear_of_the_k_point_error": true, "anisotropy_field_T": 16, "magnetic_hardness_parameter": 5.88, "bound_on_the_energy_product_kJ_per_m3": 10, "spin_magnetisation_T": 0.23, "orbital_moments_μB": {"spins along c": {"Sc": 0.011, "Hf1": -0.007, "Hf2": -0.013, "Hf3": -0.021, "Fe1": 0.025, "Fe2": 0.003}, "spins along a": {"Sc": -0.051, "Hf1": -0.007, "Hf2": 0.006, "Hf3": -0.018, "Fe1": 0.017, "Fe2": 0.003}}}, "structure": {"cell": {"a": 3.141, "c": 17.333}, "sites": [["Sc", "1a", 0, 0, 0], ["Hf", "1d", 0.5, 0.5, 0.5], ["Hf", "2h", 0.5, 0.5, 0.1399], ["Hf", "2h", 0.5, 0.5, 0.3192], ["Fe", "2g", 0, 0, 0.2273], ["Fe", "2g", 0, 0, 0.4103]], "relaxed_in": "r²SCAN", "starting_structure": "a calculated one from the Alexandria database"}, "ground_state": {"method": "r²SCAN", "program": "dft", "energy_above_hull_meV_per_atom": 90, "magnetic_order": "ferromagnetic", "kind_of_order_is_decided_in_this_method": false}, "notes_on_the_results": {"notes": ["Spin–orbit coupling is added to the collinear state by second variation. In r²SCAN the spin moments within atomic spheres are Sc 0.69, Hf1 −0.06, Hf3 −0.18, Fe1 1.38, Fe2 0.12 μB. The magnetic atoms are taken to be those of Sc and Fe1.", "The easy axis is c. Spins at right angles to it, along a, cost 0.50 meV per magnetic atom more, so K = 1.40 MJ/m³, to within about 0.10 from the k-points and how they are summed.", "In meV per magnetic atom, the energy along a less that along c is made of +0.58 from spin–orbit coupling in second variation with smearing, −0.07 from removing the smearing and −0.01 from the dipolar fields between the atoms (without a sample's shape). Half the change in each element's spin–orbit energy is Sc +0.02, Hf +0.41, Fe +0.14. That splits what two elements cause together equally between them, and would add up to the first part if second order were exact.", "Orbital moments are means over a site's atoms, projected on orthogonalised (Löwdin) atomic orbitals, in second variation, and positive where parallel to the atom's spin.", "The dipolar part is summed over the spin density of the run without spin–orbit coupling. It leaves out each atom's field on itself, taking an atom to be all the points that lie nearest to it.", "In its projected form, r²SCAN sees the spin density only along the direction that is being tested, so a tilt of the spins away from that direction has no exchange field.", "The finest k-mesh has 7,776 points. The directions' energies are summed on it by tetrahedra, which have no smearing but converge more slowly with the k-mesh. The density, the spin and orbital moments and the elements' shares have a Gaussian smearing of 0.1 eV. The PAW data and the cutoff, of 561 eV, are the defaults of the DFT code.", "The remaining notes are on the crystal's structure and ground state.", "The magnetic order is undecided, since the lowest states are too close to rank with confidence."]}, "run_times": {"this_property": ["r²SCAN single point (10 atoms, 288 k-points, spin-polarised): 41 s on 8 vCPUs (Intel Xeon).", "NumPy and SciPy, dipolar sum over the spin density: 5 s on 8 vCPUs (Intel Xeon).", "r²SCAN single point with force-theorem magnetic anisotropy, continued from the converged state, 2 runs (10 atoms, 288 k-points, spin-polarised): 3.6 min (2,304-point k-mesh for the non-self-consistent bands) and 8.5 min (7,776-point k-mesh for the non-self-consistent bands) on 8 vCPUs (Intel Xeon).", "Together these used 1.7 vCPU-hours."]}}